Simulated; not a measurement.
{"formula": "CaRh2Al2", "space_group": "P4/mbm", "property": "plasma frequency and Fermi velocity", "method": {"name": "r²SCAN", "program": "The DFT code and BoltzTraP2 26.3.1", "known_error": "In our tests on 28 metals, its plasma frequencies missed the measured ones by 13% in the median and were mostly too high, most of all in the magnets Fe and FeSn, at 1.7 and 2.6 times the measured."}, "notes": ["BoltzTraP2 interpolated the bands from 140 irreducible k-points. The sums over the Fermi surface are at 300 K, without spin–orbit coupling. The plasma frequency is Drude's, unscreened. All electrons are taken to have one mean free path λ, which isn't calculated. Correlations that make electrons heavier are left out."], "values": {"plasma_frequency_eV": 4.5, "rms_fermi_velocity_1e5_m_per_s": 6.9, "resistivity_times_mean_free_path_1e-16_ohm_m2": 17.3, "lowest_plasma_frequency_eV": 4.45, "highest_plasma_frequency_eV": 4.6, "resistivity_times_mean_free_path_along_best_axis_1e-16_ohm_m2": 15.6, "resistivity_times_mean_free_path_along_worst_axis_1e-16_ohm_m2": 18.2}, "structure": {"cell": {"a": 7.437, "c": 2.913}, "sites": [["Ca", "2a", 0, 0, 0], ["Rh", "4g", 0.1528, 0.6528, 0], ["Al", "4h", 0.3629, 0.8629, 0.5]], "relaxed_in": "r²SCAN", "starting_structure": "a calculated one from the Alexandria database"}, "ground_state": {"method": "r²SCAN", "program": "dft", "energy_above_hull_meV_per_atom": 88, "magnetic_order": "none"}, "notes_on_the_results": {"notes": ["The plasma frequency is 4.45 eV in the ab plane and 4.60 along c, with a root mean square of 4.50. On their own k-mesh, these sums have 0.26 states per eV and atom at the Fermi level.", "The resistivity times λ is 18.2 × 10⁻¹⁶ Ω m² in the ab plane and 15.6 along c, with a harmonic mean of 17.3."]}, "run_times": {"this_property": ["r²SCAN single point with band energies (10 atoms, 288 k-points, bands at 60 k-points): 23 s on 4 vCPUs (Intel Xeon).", "r²SCAN single point with band energies, 2 runs (10 atoms, 288 k-points): 7 s (bands at 320 k-points) and 11 s (bands at 140 k-points) on 16 vCPUs.", "BoltzTraP2, band interpolation and Boltzmann transport, 2 runs (10 atoms, 6 bands): 4 s (60 irreducible k-points) and 5 s (140 irreducible k-points) on 4 vCPUs (AMD EPYC).", "Together these used 6.9 vCPU-minutes."]}}